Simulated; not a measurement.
{"material": "amorphous Zr₀.₆Lu₀.₄O₁.₅₄N₀.₁₇ on 4H-SiC", "family": "amorphous insulators on GaN and silicon carbide", "design": {"channel": "4H-SiC", "host": "Zr", "guest": "Lu", "share": 0.4, "nitrogen": 0.1}, "what": "one periodic stack of amorphous Zr₀.₆Lu₀.₄O₁.₅₄N₀.₁₇ and 4H-SiC(0001), with two interfaces", "formula": "Lu14Zr21C120H24N8O63Si120", "method": "Quenched from the melt with the learned potential PET-MAD, and partly relaxed in r²SCAN with the channel's inner planes held. The barriers use this stack's line-up, HSE06 edges for the channel, and dielectric-dependent PBE0 edges for the vibrating glass. The channel is two mirrored halves, whose backs are capped with hydrogen and face each other across a gap.", "check_against_measurements": {"summary": "Barriers for holes were compared with 18 photoemission values from three groups, mostly of simple oxides on GaN. A change of insulator within one group's values was 0.63 eV off, against 1.03 eV for predicting no change, but among the metal oxides alone it was hardly better than predicting no change. Barriers for electrons failed the same check (1.6 eV off, no better than no change), and oxynitrides, the interface's own dipole and the other properties are unchecked.", "properties": {"barrier for holes": {"bar": "missed, with an error in a change of 0.63 eV, where 0.5 was allowed and predicting no change gives 1.03", "least_change_taken_as_resolved": "0.65 eV"}}, "failed": {"barrier for electrons": "an error in a change of 1.63 eV, against a bar of 0.50 and 1.60 for predicting no change"}}, "known_limit": "Against 12 measured cases on GaN and SiC, ten of this method's conduction edges were within about 0.8 eV, as often high as low. MgO's was about 3 eV too low, and that of an oxide of Al and Ti 1.5 eV too high. So a change in the barrier for electrons between insulators was no better than predicting none.", "caveats": ["By our own rule, a cell is partly crystallised if its cations' strongest Bragg peak is over half a perfect crystal's. Glassy ones have 0.15 to 0.4 of it, and some lie between.", "The hybrid's gaps of these glasses can miss those of real films by about 2 eV either way. Silica's is 9.9 eV against a measured 8.9 (Afanas'ev and Stesmans, 2000), and MgO's barriers on GaN are 2.3 eV for holes and 0.1 for electrons, against a measured 1.2 and 2.8 (Supardan and colleagues, 2019)."], "quench_ps": 13.8, "partly_crystallised": false, "strongest_bragg_peak_of_the_cations": 0.308, "barriers_ev": {"electrons": -0.026, "holes": 1.846}, "r2scan_gap_at_one_k_point_ev": 2.486, "largest_force_left_ev_angstrom": 0.09, "structure_from_learned_potential": {"lattice_angstrom": [[9.228, 5.328, 0.0], [-9.228, 5.328, 0.0], [0.0, 0.0, 44.453]], "sites_fractional": [["Si", 0.0053, 0.5047, 0.6158], ["Si", 0.1734, 0.8352, 0.6166], ["Si", 0.003, 0.0035, 0.6166], ["Si", 0.1691, 0.3367, 0.616], ["Si", 0.3345, 0.6693, 0.6136], ["Si", 0.3354, 0.1675, 0.6168], ["Si", 0.4993, 0.5056, 0.6183], ["Si", 0.6706, 0.8424, 0.616], ["Si", 0.5034, 0.0039, 0.616], ["Si", 0.6735, 0.3401, 0.6167], ["Si", 0.8351, 0.6717, 0.618], ["Si", 0.8394, 0.1746, 0.6177], ["C", 0.1686, 0.6696, 0.6012], ["C", 0.3366, 0.0026, 0.6019], ["C", 0.1699, 0.17, 0.6027], ["C", 0.3346, 0.5018, 0.6019], ["C", 0.5016, 0.8375, 0.6017], ["C", 0.5032, 0.3381, 0.6041], ["C", 0.6674, 0.6706, 0.603], ["C", 0.8385, 0.0074, 0.6025], ["C", 0.6707, 0.1711, 0.6031], ["C", 0.8376, 0.5054, 0.6028], ["C", 0.0045, 0.8364, 0.6035], ["C", 0.0036, 0.3375, 0.602], ["Si", 0.1665, 0.6671, 0.5592], ["Si", 0.3337, 0.0003, 0.5597], ["Si", 0.167, 0.1671, 0.56], ["Si", 0.3337, 0.5, 0.5596], ["Si", 0.5003, 0.8342, 0.5594], ["Si", 0.5007, 0.3345, 0.5606], ["Si", 0.6666, 0.667, 0.5604], ["Si", 0.8344, 0.0015, 0.56], ["Si", 0.6674, 0.1674, 0.5602], ["Si", 0.8338, 0.501, 0.5601], ["Si", 0.0006, 0.8337, 0.5604], ["Si", 0.0004, 0.3336, 0.5598], ["C", 0.1667, 0.5, 0.5458], ["C", 0.3333, 0.8333, 0.5458], ["C", 0.1667, 1.0, 0.5458], ["C", 0.3333, 0.3333, 0.5458], ["C", 0.5, 0.6667, 0.5458], ["C", 0.5, 0.1667, 0.5458], ["C", 0.6667, 0.5, 0.5458], ["C", 0.8333, 0.8333, 0.5458], ["C", 0.6667, 1.0, 0.5458], ["C", 0.8333, 0.3333, 0.5458], ["C", 0.0, 0.6667, 0.5458], ["C", 0.0, 0.1667, 0.5458], ["Si", 0.1667, 0.5, 0.5032], ["Si", 0.3333, 0.8333, 0.5032], ["Si", 0.1667, 1.0, 0.5032], ["Si", 0.3333, 0.3333, 0.5032], ["Si", 0.5, 0.6667, 0.5032], ["Si", 0.5, 0.1667, 0.5032], ["Si", 0.6667, 0.5, 0.5032], ["Si", 0.8333, 0.8333, 0.5032], ["Si", 0.6667, 1.0, 0.5032], ["Si", 0.8333, 0.3333, 0.5032], ["Si", 0.0, 0.6667, 0.5032], ["Si", 0.0, 0.1667, 0.5032], ["C", 0.1667, 0.6667, 0.489], ["C", 0.3333, 0.0, 0.489], ["C", 0.1667, 0.1667, 0.489], ["C", 0.3333, 0.5, 0.489], ["C", 0.5, 0.8333, 0.489], ["C", 0.5, 0.3333, 0.489], ["C", 0.6667, 0.6667, 0.489], ["C", 0.8333, 0.0, 0.489], ["C", 0.6667, 0.1667, 0.489], ["C", 0.8333, 0.5, 0.489], ["C", 0.0, 0.8333, 0.489], ["C", 0.0, 0.3333, 0.489], ["Si", 0.1667, 0.6667, 0.4465], ["Si", 0.3333, 0.0, 0.4465], ["Si", 0.1667, 0.1667, 0.4465], ["Si", 0.3333, 0.5, 0.4465], ["Si", 0.5, 0.8333, 0.4465], ["Si", 0.5, 0.3333, 0.4465], ["Si", 0.6667, 0.6667, 0.4465], ["Si", 0.8333, 0.0, 0.4465], ["Si", 0.6667, 0.1667, 0.4465], ["Si", 0.8333, 0.5, 0.4465], ["Si", 0.0, 0.8333, 0.4465], ["Si", 0.0, 0.3333, 0.4465], ["C", 1.0, 0.5, 0.4325], ["C", 0.1667, 0.8333, 0.4325], ["C", 0.0, 0.0, 0.4325], ["C", 0.1667, 0.3333, 0.4325], ["C", 0.3333, 0.6667, 0.4325], ["C", 0.3333, 0.1667, 0.4325], ["C", 0.5, 0.5, 0.4325], ["C", 0.6667, 0.8333, 0.4325], ["C", 0.5, 1.0, 0.4325], ["C", 0.6667, 0.3333, 0.4325], ["C", 0.8333, 0.6667, 0.4325], ["C", 0.8333, 0.1667, 0.4325], ["Si", 1.0, 0.5, 0.3899], ["Si", 0.1667, 0.8333, 0.3899], ["Si", 0.0, 0.0, 0.3899], ["Si", 0.1667, 0.3333, 0.3899], ["Si", 0.3333, 0.6667, 0.3899], ["Si", 0.3333, 0.1667, 0.3899], ["Si", 0.5, 0.5, 0.3899], ["Si", 0.6667, 0.8333, 0.3899], ["Si", 0.5, 1.0, 0.3899], ["Si", 0.6667, 0.3333, 0.3899], ["Si", 0.8333, 0.6667, 0.3899], ["Si", 0.8333, 0.1667, 0.3899], ["C", 0.1667, 0.6667, 0.3757], ["C", 0.3333, 0.0, 0.3757], ["C", 0.1667, 0.1667, 0.3757], ["C", 0.3333, 0.5, 0.3757], ["C", 0.5, 0.8333, 0.3757], ["C", 0.5, 0.3333, 0.3757], ["C", 0.6667, 0.6667, 0.3757], ["C", 0.8333, 0.0, 0.3757], ["C", 0.6667, 0.1667, 0.3757], ["C", 0.8333, 0.5, 0.3757], ["C", 0.0, 0.8333, 0.3757], ["C", 0.0, 0.3333, 0.3757], ["H", 0.1667, 0.6667, 0.3517], ["H", 0.3333, 0.0, 0.3517], ["H", 0.1667, 0.1667, 0.3517], ["H", 0.3333, 0.5, 0.3517], ["H", 0.5, 0.8333, 0.3517], ["H", 0.5, 0.3333, 0.3517], ["H", 0.6667, 0.6667, 0.3517], ["H", 0.8333, 0.0, 0.3517], ["H", 0.6667, 0.1667, 0.3517], ["H", 0.8333, 0.5, 0.3517], ["H", 0.0, 0.8333, 0.3517], ["H", 0.0, 0.3333, 0.3517], ["Si", 0.9947, 0.4993, 0.9983], ["Si", 0.1694, 0.8326, 0.0006], ["Si", 0.0014, 0.9996, 0.0016], ["Si", 0.1644, 0.3323, 0.0003], ["Si", 0.326, 0.6601, 0.9984], ["Si", 0.3331, 0.1666, 0.0015], ["Si", 0.5019, 0.5005, 0.9994], ["Si", 0.6651, 0.8329, 0.9957], ["Si", 0.503, 0.0061, 0.9994], ["Si", 0.6689, 0.3363, 0.0001], ["Si", 0.8342, 0.6696, 0.0001], ["Si", 0.8313, 0.1669, 0.0014], ["C", 0.1637, 0.6639, 0.0136], ["C", 0.3351, 0.0011, 0.0142], ["C", 0.1664, 0.1674, 0.0146], ["C", 0.3328, 0.4983, 0.0135], ["C", 0.497, 0.8328, 0.0116], ["C", 0.5005, 0.3336, 0.0139], ["C", 0.6659, 0.6686, 0.013], ["C", 0.8326, 0.9986, 0.0132], ["C", 0.6666, 0.1689, 0.0146], ["C", 0.8321, 0.5018, 0.0145], ["C", 0.0025, 0.8343, 0.0144], ["C", 0.9995, 0.3342, 0.0137], ["Si", 0.1661, 0.666, 0.0563], ["Si", 0.334, 1.0, 0.0568], ["Si", 0.1665, 0.167, 0.0571], ["Si", 0.3334, 0.5001, 0.0564], ["Si", 0.4994, 0.833, 0.0554], ["Si", 0.5005, 0.3338, 0.0567], ["Si", 0.6662, 0.6673, 0.0559], ["Si", 0.8326, 0.9991, 0.0563], ["Si", 0.6664, 0.167, 0.0569], ["Si", 0.8332, 0.5003, 0.0566], ["Si", 0.0003, 0.8331, 0.0569], ["Si", 0.0002, 0.3339, 0.0565], ["C", 0.1667, 0.5, 0.0707], ["C", 0.3333, 0.8333, 0.0707], ["C", 0.1667, 1.0, 0.0707], ["C", 0.3333, 0.3333, 0.0707], ["C", 0.5, 0.6667, 0.0707], ["C", 0.5, 0.1667, 0.0707], ["C", 0.6667, 0.5, 0.0707], ["C", 0.8333, 0.8333, 0.0707], ["C", 0.6667, 1.0, 0.0707], ["C", 0.8333, 0.3333, 0.0707], ["C", 0.0, 0.6667, 0.0707], ["C", 0.0, 0.1667, 0.0707], ["Si", 0.1667, 0.5, 0.1133], ["Si", 0.3333, 0.8333, 0.1133], ["Si", 0.1667, 1.0, 0.1133], ["Si", 0.3333, 0.3333, 0.1133], ["Si", 0.5, 0.6667, 0.1133], ["Si", 0.5, 0.1667, 0.1133], ["Si", 0.6667, 0.5, 0.1133], ["Si", 0.8333, 0.8333, 0.1133], ["Si", 0.6667, 1.0, 0.1133], ["Si", 0.8333, 0.3333, 0.1133], ["Si", 0.0, 0.6667, 0.1133], ["Si", 0.0, 0.1667, 0.1133], ["C", 0.1667, 0.6667, 0.1275], ["C", 0.3333, 0.0, 0.1275], ["C", 0.1667, 0.1667, 0.1275], ["C", 0.3333, 0.5, 0.1275], ["C", 0.5, 0.8333, 0.1275], ["C", 0.5, 0.3333, 0.1275], ["C", 0.6667, 0.6667, 0.1275], ["C", 0.8333, 0.0, 0.1275], ["C", 0.6667, 0.1667, 0.1275], ["C", 0.8333, 0.5, 0.1275], ["C", 0.0, 0.8333, 0.1275], ["C", 0.0, 0.3333, 0.1275], ["Si", 0.1667, 0.6667, 0.1699], ["Si", 0.3333, 0.0, 0.1699], ["Si", 0.1667, 0.1667, 0.1699], ["Si", 0.3333, 0.5, 0.1699], ["Si", 0.5, 0.8333, 0.1699], ["Si", 0.5, 0.3333, 0.1699], ["Si", 0.6667, 0.6667, 0.1699], ["Si", 0.8333, 0.0, 0.1699], ["Si", 0.6667, 0.1667, 0.1699], ["Si", 0.8333, 0.5, 0.1699], ["Si", 0.0, 0.8333, 0.1699], ["Si", 0.0, 0.3333, 0.1699], ["C", 1.0, 0.5, 0.184], ["C", 0.1667, 0.8333, 0.184], ["C", 0.0, 0.0, 0.184], ["C", 0.1667, 0.3333, 0.184], ["C", 0.3333, 0.6667, 0.184], ["C", 0.3333, 0.1667, 0.184], ["C", 0.5, 0.5, 0.184], ["C", 0.6667, 0.8333, 0.184], ["C", 0.5, 1.0, 0.184], ["C", 0.6667, 0.3333, 0.184], ["C", 0.8333, 0.6667, 0.184], ["C", 0.8333, 0.1667, 0.184], ["Si", 1.0, 0.5, 0.2266], ["Si", 0.1667, 0.8333, 0.2266], ["Si", 0.0, 0.0, 0.2266], ["Si", 0.1667, 0.3333, 0.2266], ["Si", 0.3333, 0.6667, 0.2266], ["Si", 0.3333, 0.1667, 0.2266], ["Si", 0.5, 0.5, 0.2266], ["Si", 0.6667, 0.8333, 0.2266], ["Si", 0.5, 1.0, 0.2266], ["Si", 0.6667, 0.3333, 0.2266], ["Si", 0.8333, 0.6667, 0.2266], ["Si", 0.8333, 0.1667, 0.2266], ["C", 0.1667, 0.6667, 0.2408], ["C", 0.3333, 0.0, 0.2408], ["C", 0.1667, 0.1667, 0.2408], ["C", 0.3333, 0.5, 0.2408], ["C", 0.5, 0.8333, 0.2408], ["C", 0.5, 0.3333, 0.2408], ["C", 0.6667, 0.6667, 0.2408], ["C", 0.8333, 0.0, 0.2408], ["C", 0.6667, 0.1667, 0.2408], ["C", 0.8333, 0.5, 0.2408], ["C", 0.0, 0.8333, 0.2408], ["C", 0.0, 0.3333, 0.2408], ["H", 0.1667, 0.6667, 0.2648], ["H", 0.3333, 0.0, 0.2648], ["H", 0.1667, 0.1667, 0.2648], ["H", 0.3333, 0.5, 0.2648], ["H", 0.5, 0.8333, 0.2648], ["H", 0.5, 0.3333, 0.2648], ["H", 0.6667, 0.6667, 0.2648], ["H", 0.8333, 0.0, 0.2648], ["H", 0.6667, 0.1667, 0.2648], ["H", 0.8333, 0.5, 0.2648], ["H", 0.0, 0.8333, 0.2648], ["H", 0.0, 0.3333, 0.2648], ["O", 0.0105, 0.0109, 0.6536], ["O", 0.116, 0.238, 0.7559], ["N", 0.9231, 0.9746, 0.8925], ["Zr", 0.3679, 0.8341, 0.6827], ["O", 0.7072, 0.1966, 0.7071], ["O", 0.9896, 0.5813, 0.8251], ["Lu", 0.643, 0.9753, 0.7996], ["O", 0.319, 0.3856, 0.8195], ["O", 0.3442, 0.8082, 0.8983], ["Zr", 0.6951, 0.1905, 0.9317], ["Zr", 0.1515, 0.7215, 0.8757], ["Zr", 0.2498, 0.5081, 0.6836], ["O", 0.8571, 0.9892, 0.7159], ["O", 0.3105, 0.6438, 0.9615], ["Zr", 0.3312, 0.2725, 0.7388], ["O", 0.6911, 0.6777, 0.7253], ["O", 0.1532, 0.8791, 0.8386], ["O", 0.13, 0.8789, 0.8982], ["O", 0.4654, 0.7274, 0.7012], ["Lu", 0.9863, 0.1514, 0.6857], ["O", 0.7876, 0.1833, 0.7772], ["O", 0.8063, 0.2885, 0.8429], ["O", 0.8222, 0.1658, 0.9646], ["O", 0.9866, 0.9643, 0.7889], ["O", 0.8531, 0.5174, 0.7154], ["Zr", 0.3329, 0.3404, 0.9376], ["Zr", 0.0629, 0.6995, 0.7401], ["O", 0.2811, 0.4336, 0.9044], ["Lu", 0.8814, 0.1415, 0.8677], ["O", 0.0747, 0.3738, 0.7993], ["O", 0.6844, 0.3662, 0.7829], ["N", 0.4287, 0.8826, 0.8236], ["O", 0.1711, 0.3435, 0.6535], ["O", 0.4867, 0.5167, 0.6553], ["O", 0.9914, 0.5005, 0.7621], ["N", 0.1677, 0.8048, 0.7802], ["Zr", 0.5, 0.8618, 0.8653], ["Zr", 0.7719, 0.78, 0.8759], ["Lu", 0.2208, 0.652, 0.8082], ["Lu", 0.7847, 0.478, 0.8653], ["N", 0.6655, 0.8412, 0.9574], ["O", 0.1844, 0.8477, 0.9636], ["O", 0.0114, 0.5046, 0.6527], ["O", 0.5008, 0.0024, 0.6535], ["O", 0.32, 0.1626, 0.9641], ["N", 0.3106, 0.1732, 0.7803], ["O", 0.8379, 0.7146, 0.8407], ["Zr", 0.9854, 0.7782, 0.8073], ["O", 0.7756, 0.6265, 0.8996], ["O", 0.6714, 0.8394, 0.77], ["Lu", 0.8543, 0.0131, 0.9366], ["O", 0.6757, 0.3392, 0.9627], ["O", 0.4951, 0.483, 0.9623], ["O", 0.7037, 0.3444, 0.9055], ["Zr", 0.6358, 0.194, 0.7492], ["O", 0.374, 0.1517, 0.8361], ["Lu", 0.5083, 0.1866, 0.6821], ["Zr", 0.8631, 0.3848, 0.6842], ["O", 0.196, 0.165, 0.7051], ["O", 0.0649, 0.1572, 0.8432], ["O", 0.2733, 0.1656, 0.9089], ["Zr", 0.3305, 0.9917, 0.8028], ["O", 0.827, 0.6755, 0.6543], ["O", 0.6884, 0.3427, 0.6543], ["O", 0.8419, 0.6764, 0.9636], ["Zr", 0.8386, 0.5314, 0.9349], ["O", 0.5058, 0.4778, 0.768], ["O", 0.514, 0.0258, 0.9615], ["O", 0.3497, 0.9855, 0.7048], ["N", 0.9978, 0.5573, 0.8974], ["O", 0.3344, 0.1538, 0.6533], ["Zr", 0.8634, 0.876, 0.7482], ["O", 0.7102, 0.957, 0.8449], ["N", 0.9797, 0.4949, 0.9603], ["O", 0.904, 0.2358, 0.9118], ["Lu", 0.1688, 0.0571, 0.8676], ["O", 0.2762, 0.6278, 0.8534], ["Zr", 0.8829, 0.373, 0.8028], ["Lu", 0.493, 0.6639, 0.7463], ["O", 0.5733, 0.4545, 0.8479], ["O", 0.0143, 0.0013, 0.9634], ["Lu", 0.1485, 0.9694, 0.6835], ["O", 0.166, 0.3265, 0.9621], ["Lu", 0.4721, 0.8297, 0.9394], ["Zr", 0.6911, 0.5054, 0.7457], ["O", 0.8555, 0.1972, 0.6545], ["O", 0.6277, 0.0094, 0.9038], ["Lu", 0.3826, 0.5016, 0.8622], ["O", 0.6731, 0.8596, 0.6519], ["O", 0.8703, 0.679, 0.7683], ["O", 0.3234, 0.6667, 0.6507], ["O", 0.0409, 0.3692, 0.7051], ["Lu", 0.0893, 0.4463, 0.9271], ["Zr", 0.4789, 0.3445, 0.8102], ["Zr", 0.1283, 0.4281, 0.7509], ["O", 0.2984, 0.6064, 0.7691], ["Lu", 0.6646, 0.6967, 0.6771], ["O", 0.5514, 0.7085, 0.8764], ["Zr", 0.1373, 0.1992, 0.7999], ["Zr", 0.163, 0.9829, 0.9371], ["N", 0.5376, 0.3052, 0.726], ["O", 0.0181, 0.8439, 0.7217], ["O", 0.1939, 0.8341, 0.6536], ["O", 0.4943, 0.0222, 0.7705], ["O", 0.3163, 0.4577, 0.7225], ["O", 0.1898, 0.6589, 0.7089]]}, "structure_after_r2scan": {"lattice_angstrom": [[9.228, 5.328, 0.0], [-9.228, 5.328, 0.0], [0.0, 0.0, 44.453]], "sites_fractional": [["Si", 0.0031, 0.502, 0.616], ["Si", 0.1714, 0.8322, 0.6164], ["Si", 0.001, 0.0007, 0.6166], ["Si", 0.1671, 0.3338, 0.6161], ["Si", 0.332, 0.666, 0.6137], ["Si", 0.333, 0.1648, 0.617], ["Si", 0.4983, 0.5035, 0.6182], ["Si", 0.6685, 0.8399, 0.6161], ["Si", 0.5011, 0.0006, 0.616], ["Si", 0.6712, 0.3372, 0.6167], ["Si", 0.8335, 0.6693, 0.6182], ["Si", 0.8373, 0.1718, 0.6176], ["C", 0.1666, 0.6667, 0.6012], ["C", 0.335, 0.0006, 0.602], ["C", 0.168, 0.1677, 0.6028], ["C", 0.3332, 0.4995, 0.6021], ["C", 0.4996, 0.8344, 0.6018], ["C", 0.5015, 0.3358, 0.6043], ["C", 0.6666, 0.6689, 0.603], ["C", 0.8366, 0.0049, 0.6026], ["C", 0.6686, 0.1685, 0.6032], ["C", 0.8357, 0.5031, 0.603], ["C", 0.0028, 0.8341, 0.6035], ["C", 0.002, 0.3352, 0.6021], ["Si", 0.1661, 0.6666, 0.5593], ["Si", 0.3334, 0.9999, 0.5598], ["Si", 0.1668, 0.1667, 0.5601], ["Si", 0.3334, 0.4996, 0.5597], ["Si", 0.4999, 0.8336, 0.5595], ["Si", 0.5004, 0.334, 0.5607], ["Si", 0.6664, 0.6666, 0.5604], ["Si", 0.8342, 0.0012, 0.5601], ["Si", 0.6671, 0.1669, 0.5602], ["Si", 0.8336, 0.5007, 0.5602], ["Si", 0.0004, 0.8332, 0.5604], ["Si", 0.0002, 0.3333, 0.5599], ["C", 0.1667, 0.5, 0.5458], ["C", 0.3333, 0.8333, 0.5458], ["C", 0.1667, 1.0, 0.5458], ["C", 0.3333, 0.3333, 0.5458], ["C", 0.5, 0.6667, 0.5458], ["C", 0.5, 0.1667, 0.5458], ["C", 0.6667, 0.5, 0.5458], ["C", 0.8333, 0.8333, 0.5458], ["C", 0.6667, 1.0, 0.5458], ["C", 0.8333, 0.3333, 0.5458], ["C", 0.0, 0.6667, 0.5458], ["C", 0.0, 0.1667, 0.5458], ["Si", 0.1667, 0.5, 0.5032], ["Si", 0.3333, 0.8333, 0.5032], ["Si", 0.1667, 1.0, 0.5032], ["Si", 0.3333, 0.3333, 0.5032], ["Si", 0.5, 0.6667, 0.5032], ["Si", 0.5, 0.1667, 0.5032], ["Si", 0.6667, 0.5, 0.5032], ["Si", 0.8333, 0.8333, 0.5032], ["Si", 0.6667, 1.0, 0.5032], ["Si", 0.8333, 0.3333, 0.5032], ["Si", 0.0, 0.6667, 0.5032], ["Si", 0.0, 0.1667, 0.5032], ["C", 0.1667, 0.6667, 0.489], ["C", 0.3333, 0.0, 0.489], ["C", 0.1667, 0.1667, 0.489], ["C", 0.3333, 0.5, 0.489], ["C", 0.5, 0.8333, 0.489], ["C", 0.5, 0.3333, 0.489], ["C", 0.6667, 0.6667, 0.489], ["C", 0.8333, 0.0, 0.489], ["C", 0.6667, 0.1667, 0.489], ["C", 0.8333, 0.5, 0.489], ["C", 0.0, 0.8333, 0.489], ["C", 0.0, 0.3333, 0.489], ["Si", 0.1667, 0.6667, 0.4465], ["Si", 0.3333, 0.0, 0.4465], ["Si", 0.1667, 0.1667, 0.4465], ["Si", 0.3333, 0.5, 0.4465], ["Si", 0.5, 0.8333, 0.4465], ["Si", 0.5, 0.3333, 0.4465], ["Si", 0.6667, 0.6667, 0.4465], ["Si", 0.8333, 0.0, 0.4465], ["Si", 0.6667, 0.1667, 0.4465], ["Si", 0.8333, 0.5, 0.4465], ["Si", 0.0, 0.8333, 0.4465], ["Si", 0.0, 0.3333, 0.4465], ["C", 1.0, 0.5, 0.4325], ["C", 0.1667, 0.8333, 0.4325], ["C", 0.0, 0.0, 0.4325], ["C", 0.1667, 0.3333, 0.4325], ["C", 0.3333, 0.6667, 0.4325], ["C", 0.3333, 0.1667, 0.4325], ["C", 0.5, 0.5, 0.4325], ["C", 0.6667, 0.8333, 0.4325], ["C", 0.5, 1.0, 0.4325], ["C", 0.6667, 0.3333, 0.4325], ["C", 0.8333, 0.6667, 0.4325], ["C", 0.8333, 0.1667, 0.4325], ["Si", 1.0, 0.5, 0.3899], ["Si", 0.1667, 0.8333, 0.3899], ["Si", 0.0, 0.0, 0.3899], ["Si", 0.1667, 0.3333, 0.3899], ["Si", 0.3333, 0.6667, 0.3899], ["Si", 0.3333, 0.1667, 0.3899], ["Si", 0.5, 0.5, 0.3899], ["Si", 0.6667, 0.8333, 0.3899], ["Si", 0.5, 1.0, 0.3899], ["Si", 0.6667, 0.3333, 0.3899], ["Si", 0.8333, 0.6667, 0.3899], ["Si", 0.8333, 0.1667, 0.3899], ["C", 0.1667, 0.6667, 0.3757], ["C", 0.3333, 0.0, 0.3757], ["C", 0.1667, 0.1667, 0.3757], ["C", 0.3333, 0.5, 0.3757], ["C", 0.5, 0.8333, 0.3757], ["C", 0.5, 0.3333, 0.3757], ["C", 0.6667, 0.6667, 0.3757], ["C", 0.8333, 0.0, 0.3757], ["C", 0.6667, 0.1667, 0.3757], ["C", 0.8333, 0.5, 0.3757], ["C", 0.0, 0.8333, 0.3757], ["C", 0.0, 0.3333, 0.3757], ["H", 0.1667, 0.6667, 0.3517], ["H", 0.3333, 0.0, 0.3517], ["H", 0.1667, 0.1667, 0.3517], ["H", 0.3333, 0.5, 0.3517], ["H", 0.5, 0.8333, 0.3517], ["H", 0.5, 0.3333, 0.3517], ["H", 0.6667, 0.6667, 0.3517], ["H", 0.8333, 0.0, 0.3517], ["H", 0.6667, 0.1667, 0.3517], ["H", 0.8333, 0.5, 0.3517], ["H", 0.0, 0.8333, 0.3517], ["H", 0.0, 0.3333, 0.3517], ["Si", 0.9942, 0.4973, 0.9983], ["Si", 0.1689, 0.8306, 0.001], ["Si", 0.0008, 0.9974, 0.0016], ["Si", 0.1639, 0.3304, 0.0005], ["Si", 0.3253, 0.6581, 0.9988], ["Si", 0.3321, 0.1643, 0.0016], ["Si", 0.5003, 0.4976, 0.9996], ["Si", 0.6635, 0.8299, 0.996], ["Si", 0.5016, 0.0035, 0.9995], ["Si", 0.6677, 0.3334, 0.0003], ["Si", 0.8331, 0.6668, 0.0003], ["Si", 0.8307, 0.1647, 0.0014], ["C", 0.1632, 0.6622, 0.0138], ["C", 0.3344, 0.9995, 0.0144], ["C", 0.1656, 0.1654, 0.0147], ["C", 0.3322, 0.4966, 0.0137], ["C", 0.4961, 0.831, 0.0119], ["C", 0.4996, 0.3313, 0.014], ["C", 0.6651, 0.666, 0.013], ["C", 0.8321, 0.9967, 0.0133], ["C", 0.6659, 0.1666, 0.0147], ["C", 0.8314, 0.4996, 0.0145], ["C", 0.0015, 0.8321, 0.0144], ["C", 0.9987, 0.3322, 0.0137], ["Si", 0.1657, 0.6655, 0.0563], ["Si", 0.334, 0.9998, 0.0568], ["Si", 0.1663, 0.1667, 0.057], ["Si", 0.3332, 0.4997, 0.0563], ["Si", 0.4992, 0.8327, 0.0555], ["Si", 0.5003, 0.3332, 0.0566], ["Si", 0.666, 0.6667, 0.0559], ["Si", 0.8326, 0.9987, 0.0562], ["Si", 0.6662, 0.1666, 0.0569], ["Si", 0.833, 0.4999, 0.0566], ["Si", 0.0001, 0.8327, 0.0568], ["Si", 0.0, 0.3336, 0.0564], ["C", 0.1667, 0.5, 0.0707], ["C", 0.3333, 0.8333, 0.0707], ["C", 0.1667, 1.0, 0.0707], ["C", 0.3333, 0.3333, 0.0707], ["C", 0.5, 0.6667, 0.0707], ["C", 0.5, 0.1667, 0.0707], ["C", 0.6667, 0.5, 0.0707], ["C", 0.8333, 0.8333, 0.0707], ["C", 0.6667, 1.0, 0.0707], ["C", 0.8333, 0.3333, 0.0707], ["C", 0.0, 0.6667, 0.0707], ["C", 0.0, 0.1667, 0.0707], ["Si", 0.1667, 0.5, 0.1133], ["Si", 0.3333, 0.8333, 0.1133], ["Si", 0.1667, 1.0, 0.1133], ["Si", 0.3333, 0.3333, 0.1133], ["Si", 0.5, 0.6667, 0.1133], ["Si", 0.5, 0.1667, 0.1133], ["Si", 0.6667, 0.5, 0.1133], ["Si", 0.8333, 0.8333, 0.1133], ["Si", 0.6667, 1.0, 0.1133], ["Si", 0.8333, 0.3333, 0.1133], ["Si", 0.0, 0.6667, 0.1133], ["Si", 0.0, 0.1667, 0.1133], ["C", 0.1667, 0.6667, 0.1275], ["C", 0.3333, 0.0, 0.1275], ["C", 0.1667, 0.1667, 0.1275], ["C", 0.3333, 0.5, 0.1275], ["C", 0.5, 0.8333, 0.1275], ["C", 0.5, 0.3333, 0.1275], ["C", 0.6667, 0.6667, 0.1275], ["C", 0.8333, 0.0, 0.1275], ["C", 0.6667, 0.1667, 0.1275], ["C", 0.8333, 0.5, 0.1275], ["C", 0.0, 0.8333, 0.1275], ["C", 0.0, 0.3333, 0.1275], ["Si", 0.1667, 0.6667, 0.1699], ["Si", 0.3333, 0.0, 0.1699], ["Si", 0.1667, 0.1667, 0.1699], ["Si", 0.3333, 0.5, 0.1699], ["Si", 0.5, 0.8333, 0.1699], ["Si", 0.5, 0.3333, 0.1699], ["Si", 0.6667, 0.6667, 0.1699], ["Si", 0.8333, 0.0, 0.1699], ["Si", 0.6667, 0.1667, 0.1699], ["Si", 0.8333, 0.5, 0.1699], ["Si", 0.0, 0.8333, 0.1699], ["Si", 0.0, 0.3333, 0.1699], ["C", 1.0, 0.5, 0.184], ["C", 0.1667, 0.8333, 0.184], ["C", 0.0, 0.0, 0.184], ["C", 0.1667, 0.3333, 0.184], ["C", 0.3333, 0.6667, 0.184], ["C", 0.3333, 0.1667, 0.184], ["C", 0.5, 0.5, 0.184], ["C", 0.6667, 0.8333, 0.184], ["C", 0.5, 1.0, 0.184], ["C", 0.6667, 0.3333, 0.184], ["C", 0.8333, 0.6667, 0.184], ["C", 0.8333, 0.1667, 0.184], ["Si", 1.0, 0.5, 0.2266], ["Si", 0.1667, 0.8333, 0.2266], ["Si", 0.0, 0.0, 0.2266], ["Si", 0.1667, 0.3333, 0.2266], ["Si", 0.3333, 0.6667, 0.2266], ["Si", 0.3333, 0.1667, 0.2266], ["Si", 0.5, 0.5, 0.2266], ["Si", 0.6667, 0.8333, 0.2266], ["Si", 0.5, 1.0, 0.2266], ["Si", 0.6667, 0.3333, 0.2266], ["Si", 0.8333, 0.6667, 0.2266], ["Si", 0.8333, 0.1667, 0.2266], ["C", 0.1667, 0.6667, 0.2408], ["C", 0.3333, 0.0, 0.2408], ["C", 0.1667, 0.1667, 0.2408], ["C", 0.3333, 0.5, 0.2408], ["C", 0.5, 0.8333, 0.2408], ["C", 0.5, 0.3333, 0.2408], ["C", 0.6667, 0.6667, 0.2408], ["C", 0.8333, 0.0, 0.2408], ["C", 0.6667, 0.1667, 0.2408], ["C", 0.8333, 0.5, 0.2408], ["C", 0.0, 0.8333, 0.2408], ["C", 0.0, 0.3333, 0.2408], ["H", 0.1667, 0.6667, 0.2648], ["H", 0.3333, 0.0, 0.2648], ["H", 0.1667, 0.1667, 0.2648], ["H", 0.3333, 0.5, 0.2648], ["H", 0.5, 0.8333, 0.2648], ["H", 0.5, 0.3333, 0.2648], ["H", 0.6667, 0.6667, 0.2648], ["H", 0.8333, 0.0, 0.2648], ["H", 0.6667, 0.1667, 0.2648], ["H", 0.8333, 0.5, 0.2648], ["H", 0.0, 0.8333, 0.2648], ["H", 0.0, 0.3333, 0.2648], ["O", 0.006, 0.0046, 0.6537], ["O", 0.1073, 0.2264, 0.7565], ["N", 0.9106, 0.9615, 0.8922], ["Zr", 0.3651, 0.8282, 0.6824], ["O", 0.6998, 0.1882, 0.7071], ["O", 0.9781, 0.5679, 0.8255], ["Lu", 0.6296, 0.961, 0.7992], ["O", 0.3081, 0.3739, 0.8194], ["O", 0.335, 0.7986, 0.8985], ["Zr", 0.6915, 0.182, 0.9318], ["Zr", 0.1416, 0.7136, 0.8756], ["Zr", 0.2434, 0.501, 0.6835], ["O", 0.8465, 0.974, 0.7153], ["O", 0.3103, 0.6414, 0.9621], ["Zr", 0.32, 0.2592, 0.7384], ["O", 0.6814, 0.6645, 0.7255], ["O", 0.1408, 0.8685, 0.8386], ["O", 0.1232, 0.8703, 0.8989], ["O", 0.4572, 0.7168, 0.7014], ["Lu", 0.9775, 0.1408, 0.6857], ["O", 0.7749, 0.1687, 0.7777], ["O", 0.7971, 0.2782, 0.8433], ["O", 0.8204, 0.1602, 0.9646], ["O", 0.9741, 0.9508, 0.7894], ["O", 0.8454, 0.5051, 0.7161], ["Zr", 0.3304, 0.3347, 0.9378], ["Zr", 0.0537, 0.6875, 0.7399], ["O", 0.2747, 0.4266, 0.9049], ["Lu", 0.8664, 0.1276, 0.8677], ["O", 0.062, 0.3588, 0.7994], ["O", 0.6765, 0.3545, 0.7826], ["N", 0.4147, 0.869, 0.8235], ["O", 0.1672, 0.3375, 0.6537], ["O", 0.488, 0.5154, 0.6553], ["O", 0.9856, 0.4914, 0.763], ["N", 0.1548, 0.7909, 0.7807], ["Zr", 0.4871, 0.8474, 0.8651], ["Zr", 0.7601, 0.7655, 0.8767], ["Lu", 0.208, 0.6381, 0.808], ["Lu", 0.7751, 0.4659, 0.8655], ["N", 0.6621, 0.8379, 0.9579], ["O", 0.1851, 0.8439, 0.964], ["O", 0.0078, 0.4998, 0.6531], ["O", 0.4967, 0.9967, 0.6535], ["O", 0.3184, 0.1588, 0.9642], ["N", 0.3003, 0.1616, 0.7805], ["O", 0.8302, 0.6991, 0.8422], ["Zr", 0.9717, 0.7635, 0.8076], ["O", 0.7647, 0.6136, 0.9006], ["O", 0.6603, 0.8256, 0.7702], ["Lu", 0.8503, 0.0053, 0.9368], ["O", 0.6745, 0.3341, 0.963], ["O", 0.491, 0.4783, 0.9626], ["O", 0.6977, 0.3352, 0.906], ["Zr", 0.6256, 0.1815, 0.7491], ["O", 0.357, 0.1397, 0.8361], ["Lu", 0.5032, 0.1793, 0.6817], ["Zr", 0.8578, 0.3765, 0.6837], ["O", 0.1818, 0.1504, 0.7055], ["O", 0.053, 0.1491, 0.8436], ["O", 0.2618, 0.1572, 0.9088], ["Zr", 0.3171, 0.9786, 0.8027], ["O", 0.825, 0.6727, 0.6546], ["O", 0.6838, 0.337, 0.6544], ["O", 0.8415, 0.6722, 0.9637], ["Zr", 0.8339, 0.5241, 0.9355], ["O", 0.4966, 0.4658, 0.7681], ["O", 0.5117, 0.0205, 0.9617], ["O", 0.3434, 0.9775, 0.7045], ["N", 0.9907, 0.5494, 0.8975], ["O", 0.3295, 0.1492, 0.6536], ["Zr", 0.8531, 0.8628, 0.7482], ["O", 0.6965, 0.9435, 0.8444], ["N", 0.9788, 0.4904, 0.9603], ["O", 0.8992, 0.2276, 0.9118], ["Lu", 0.1549, 0.0454, 0.8679], ["O", 0.2695, 0.6178, 0.8534], ["Zr", 0.8727, 0.3603, 0.803], ["Lu", 0.4828, 0.65, 0.7463], ["O", 0.5616, 0.4401, 0.8482], ["O", 0.0127, 0.9969, 0.9635], ["Lu", 0.1403, 0.9576, 0.6833], ["O", 0.1653, 0.3233, 0.9624], ["Lu", 0.4686, 0.8235, 0.939], ["Zr", 0.6818, 0.4925, 0.7457], ["O", 0.8514, 0.1922, 0.6546], ["O", 0.6206, 0.0018, 0.9035], ["Lu", 0.3712, 0.4883, 0.8622], ["O", 0.6693, 0.8555, 0.6521], ["O", 0.8589, 0.6676, 0.7684], ["O", 0.3189, 0.6603, 0.6509], ["O", 0.0321, 0.3578, 0.7053], ["Lu", 0.0854, 0.4397, 0.9266], ["Zr", 0.4668, 0.333, 0.81], ["Zr", 0.1187, 0.4156, 0.751], ["O", 0.2892, 0.591, 0.7697], ["Lu", 0.6633, 0.6952, 0.6775], ["O", 0.5398, 0.6951, 0.8769], ["Zr", 0.1257, 0.1855, 0.8003], ["Zr", 0.1614, 0.9764, 0.9376], ["N", 0.5262, 0.2923, 0.7261], ["O", 0.0107, 0.8338, 0.7219], ["O", 0.19, 0.8283, 0.6534], ["O", 0.4826, 0.0109, 0.7707], ["O", 0.306, 0.4451, 0.7225], ["O", 0.1835, 0.6507, 0.7091]]}, "definitions": "The barrier for holes is the channel's valence edge less the insulator's, and that for electrons is the insulator's conduction edge less the channel's. By our own rule, the glass's valence edge passes over one filled level for every 20 anions, which in oxides usually puts it 0.2 to 0.7 eV under the highest, and with nitrogen can put it further. Its conduction edge passes over up to as many empty levels that are spread over fewer than ten atoms.", "run_times": ["r²SCAN and HSE06 on the channel's crystal (8 atoms): 8 s on 16 vCPUs (Intel Xeon).", "melt, quench and vibrations of the glass with PET-MAD, 6 runs (95 atoms): 1,114 to 2,303 s each on 4 vCPUs (AMD EPYC, Intel Xeon).", "r²SCAN relaxation of the glass in the DFT code, 6 runs (95 atoms): 210 to 683 s each on 16 vCPUs (Intel Xeon).", "levels of the glass in the DFT code, once with HSE06 and twice with dielectric-dependent PBE0, 6 runs (95 atoms): 514 to 1,696 s each on 16 vCPUs (Intel Xeon).", "melt and quench of the insulator on the channel with PET-MAD, 10 runs (274 atoms): 1,261 to 1,899 s each on 16 vCPUs (AMD EPYC).", "r²SCAN relaxation of the stack in the DFT code, 10 runs (370 atoms): 257 to 651 s each on 16 vCPUs (Intel Xeon)."]}